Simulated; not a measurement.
{"formula": "MnSiB", "space_group": "P2_1/m", "property": "magnetic ordering temperature, exchange couplings and magnons", "method": {"name": "r²SCAN linear response, with a classical Monte Carlo", "program": "The DFT code and UppASD 6.0.2"}, "notes": ["The spins are turned slightly, with all the electrons free to relax, and the energy is mapped on E = −Σ J e·e over pairs of unit vectors, so a positive J favours parallel spins.", "The Curie–Weiss temperature is much rougher than an ordering temperature, and can have the wrong sign where couplings compete.", "A coupling's neighbours are the number of such pairs that an atom of its first site has, on average."], "caution": "Some of these results are doubtful; see the notes after them.", "structure": {"cell": {"a": 4.028, "b": 2.861, "c": 5.205, "beta": 100.77}, "sites": [["Mn", "2e", 0.1711, 0.25, 0.1847], ["Si", "2e", 0.7382, 0.25, 0.4508], ["B", "2e", 0.6345, 0.25, 0.0437]], "relaxed_in": "r²SCAN", "starting_structure": "a calculated one from the Alexandria database"}, "values": {"neel_temperature_K": 127, "mean_field_temperature_K": 195, "curie_weiss_temperature_K": -696, "model_keeps_the_order": true, "magnon_bandwidth_meV": 178, "fastest_magnon_speed_km_per_s": 85, "slowest_magnon_speed_km_per_s": 39, "mean_spins_by_hirshfeld_partitioning_μB": {"Mn": 0.64}, "chief_couplings": [{"pair": "Mn–Mn", "distance_Å": 2.58, "neighbours": 2, "spins": "opposed", "J_meV": -16.8}, {"pair": "Mn–Mn", "distance_Å": 2.86, "neighbours": 2, "spins": "parallel", "J_meV": -8.9}, {"pair": "Mn–Mn", "distance_Å": 3.83, "neighbours": 2, "spins": "opposed", "J_meV": -9.0}, {"pair": "Mn–Mn", "distance_Å": 4.03, "neighbours": 2, "spins": "parallel", "J_meV": -6.4}, {"pair": "Mn–Mn", "distance_Å": 4.05, "neighbours": 2, "spins": "opposed", "J_meV": -4.6}, {"pair": "Mn–Mn", "distance_Å": 4.07, "neighbours": 2, "spins": "opposed", "J_meV": -5.8}, {"pair": "Mn–Mn", "distance_Å": 4.8, "neighbours": 2, "spins": "opposed", "J_meV": -6.6}]}, "ground_state": {"method": "r²SCAN", "program": "dft", "energy_above_hull_meV_per_atom": 93, "magnetic_order": "antiferromagnetic", "kind_of_order_is_decided_in_this_method": false}, "notes_on_the_results": {"notes": ["The state that began with all its spins parallel has lost its moments, and lies 3.5 meV per spin above this order in r²SCAN, which is far less than parallel spins do in the model. So its spins don't follow the model, and none of these values can be relied on.", "In this calculation it is a metal. The spins of Mn are given the atoms' own moments, by Hirshfeld's partitioning, since the DFT code's figure for the moment that turns with each is much smaller, or of the other sign. The magnons depend on that choice, and are rough.", "All of one atom's couplings add up to: Mn +50.4 meV. In such a sum each counts as positive where it favours this order. The model fades them out between 12 and 24 Å, and each sum is of the faded ones, though the chief couplings are given whole. In the model, parallel spins lie 115 meV per spin above this order, with the structure held.", "In the model this order is stable against every small turn, so no spiral, canting or other order lies lower.", "Moments this small change their size as they turn, which the model leaves out, so the temperatures may be wrong by a factor of two or more. Couplings that oppose this order cancel 58% of those that favour it. The Monte Carlo's figure is sensitive to errors in that share.", "The magnons are from linear spin-wave theory without anisotropy. The higher magnons would be broadened by the electrons' spin flips. The model holds these small moments at a fixed size, so its magnons may be far off.", "The response is on a k-mesh of 1,600 points, with a smearing of 0.1 eV.", "A metal's distant couplings converge slowly. In our test on 142 metals of up to 16 atoms, by the force theorem, a k-mesh 1.5 times as fine, with the couplings faded out by 36 Å, changed the mean-field temperature by a median 1%. It changed those stiffnesses and magnon speeds that we would give as values by a median 3%, and one in ten by over 14%, and it reversed the order's stability against small turns in 9 of the metals.", "The remaining notes are on the crystal's structure and ground state.", "The magnetic order is undecided, since the lowest states are too close to rank with confidence. DFT often gives a metal weak moments that the real one lacks, so this one's may not be real."]}, "run_times": {"this_property": ["r²SCAN single point (6 atoms, 240 k-points, spin-polarised, light settings): 12 s on 4 vCPUs (AMD EPYC).", "r²SCAN single point with exchange couplings (6 atoms, 1,600 k-points, spin-polarised): 11 min on 8 vCPUs (Intel Xeon).", "UppASD, classical Heisenberg Monte Carlo temperature scan with the model's ground state and spin waves (2 spins and 1,970 couplings per cell, supercells of some thousands of spins): 6.4 min on 4 vCPUs (AMD EPYC).", "Together these used 1.9 vCPU-hours."]}}